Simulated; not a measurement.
{"formula": "Ca2Pd4BiSb3", "space_group": "P-4m2", "property": "electric field gradients and quadrupole couplings", "method": {"name": "r²SCAN", "program": "our DFT code", "known_error": "In our tests on 74 crystals, 83 quadrupole couplings of various elements lay typically 10% from the measured ones, and within 25% four times in five, though small ones can be far off."}, "notes": ["The gradients are for atoms at rest. Vzz is the tensor's principal value of largest size. A coupling is the size of eQVzz/h, for the isotope's tabulated quadrupole moment Q (Stone, IAEA, INDC(NDS)-0833, 2021, and for Bi arXiv:2503.19488). A site's number counts its element's sites in the structure's order. The gradients are calculated with harder PAW data than usual, which can change the gradients at elements other than Bi by about a tenth.", "Spin–orbit coupling is left out, which can move the gradients at and beside Bi and Sb. In our tests it moved some heavy elements' by next to nothing, and Bi's in Bi₂Se₃ by over half."], "caution": "Some of these results are doubtful; see the notes after them.", "structure": {"cell": {"a": 4.585, "c": 11.007}, "sites": [["Ca", "2g", 0, 0.5, 0.2282], ["Pd", "1a", 0, 0, 0], ["Pd", "1b", 0.5, 0.5, 0], ["Pd", "2g", 0, 0.5, 0.6394], ["Bi", "1c", 0.5, 0.5, 0.5], ["Sb", "1d", 0, 0, 0.5], ["Sb", "2g", 0, 0.5, 0.8732]], "relaxed_in": "r²SCAN", "starting_structure": "a calculated one from the Alexandria database"}, "values": {"sites": {"Ca": {"Vzz_1e21_V_per_m2": 0.65, "asymmetry": 0.07, "isotope": "43Ca", "quadrupole_coupling_size_MHz": 0.639, "highest_NQR_line_MHz": 0.137}, "Pd1": {"Vzz_1e21_V_per_m2": 1.22, "asymmetry": 0.0, "isotope": "105Pd", "quadrupole_coupling_size_MHz": 19.4, "highest_NQR_line_MHz": 5.82}, "Pd2": {"Vzz_1e21_V_per_m2": 0.75, "asymmetry": 0.0, "isotope": "105Pd", "quadrupole_coupling_size_MHz": 11.9, "highest_NQR_line_MHz": 3.57}, "Pd3": {"Vzz_1e21_V_per_m2": -2.96, "asymmetry": 0.57, "isotope": "105Pd", "quadrupole_coupling_size_MHz": 47.2, "highest_NQR_line_MHz": 13.4}, "Bi": {"Vzz_1e21_V_per_m2": -47.3, "asymmetry": 0.0, "Vzz_axis": "along c", "isotope": "209Bi", "quadrupole_coupling_size_MHz": 482, "highest_NQR_line_MHz": 80.4}, "Sb1": {"Vzz_1e21_V_per_m2": -10.1, "asymmetry": 0.0, "isotope": "121Sb", "quadrupole_coupling_size_MHz": 133, "highest_NQR_line_MHz": 39.8}, "Sb2": {"Vzz_1e21_V_per_m2": 1.04, "asymmetry": 0.46, "isotope": "121Sb", "quadrupole_coupling_size_MHz": 13.7, "highest_NQR_line_MHz": 3.96}}}, "ground_state": {"method": "r²SCAN", "program": "our DFT code", "energy_above_hull_meV_per_atom": 44, "magnetic_order": "none"}, "notes_on_the_results": {"notes": ["By Löwdin's projections, Bi's p orbital along the axis of Vzz holds 1.29 electrons, and the two across it 0.98 each on average. These counts move charge from anions to cations, so they compare only between sites with like neighbours, and to about 0.03 electron. In our tests such counts followed large changes of a gradient, but not always those of about 10%.", "The gradient at Pd1, Pd2 and Pd3 is what is left of large parts that cancel. In our repeats of gradients over 0.3 × 10²¹ V/m² that passed our other checks, our DFT code's and VASP's sizes differed by over a quarter at 3 of 36 sites of Pd and 12 of 55 of Pt.", "At Ca, Pd1, Pd2, Pd3, Sb1 and Sb2, a coarser mesh of k-points may change the gradient by up to a quarter, or by 0.04 × 10²¹ V/m² where it is small."]}, "run_times": {"this_property": ["Our DFT code, r²SCAN single point with electric field gradients (10 atoms, 1,620 k-points, 800 eV cutoff): 99 s on 16 vCPUs (AMD EPYC).", "Our DFT code, r²SCAN single point with electric field gradients (10 atoms, 784 k-points, 800 eV cutoff): 3.4 min on 4 vCPUs (AMD EPYC).", "Our DFT code, r²SCAN single point (10 atoms, 384 k-points): 56 s on 4 vCPUs (AMD EPYC).", "Together these used 44 vCPU-minutes."]}}